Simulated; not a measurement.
{"formula": "Zr3Ni4Bi2Sb2", "space_group": "I-42m", "property": "relaxed structure and formation energy", "method": {"name": "r²SCAN", "program": "dft", "known_error": "On compounds other than oxides and halides in our tests, it missed measured formation enthalpies by 0.06 eV per atom and volumes by 1.6% on average. Its competing phases and elements may have used one too. Put on one zero, their energies agreed within 0.13 meV per atom in nine of ten, but about one magnetic run in fifty ended in another state."}, "notes": ["A learned potential took the relaxation's first steps, and DFT finished it. No distortion of lower symmetry was looked for, except any that an order of spins or orbitals brings, so the crystal may be unstable against one.", "The values with spin–orbit coupling rest on a further run, with no atom moved. All the others leave it out. In our tests on four compounds of Pb, formation energies lay 0.12 eV per atom below measured enthalpies on average without the coupling, and 0.03 below with it.", "The hull is built from a list of measured and predicted phases of these elements, in the same method. Most of those were relaxed by a learned potential and then loosely by DFT, which in a few left the potential's cell as it was.", "In our tests the cohesive energies of 22 transition metals missed by 0.4 eV per atom on average, and a compound carries its elements' errors in proportion.", "Without spin–orbit coupling, which lowers free atoms of Tl, Pb, Bi and Po, the cohesive energy is too high.", "A label such as Zr1 counts that element's sites, in the structure's order.", "Our list of phases has no other structure of this formula, so none was compared.", "Without spin–orbit coupling, the gap in r²SCAN of a compound of Pb, Bi or Po can be far wider than the real one, as it is in PbTe and Bi₂Te₃."], "caution": "Some of these results are doubtful; see the notes after them.", "structure": {"cell": {"a": 6.12, "c": 12.205}, "sites": [["Zr", "2a", 0, 0, 0], ["Zr", "4d", 0, 0.5, 0.25], ["Ni", "8i", 0.2379, 0.2379, 0.1334], ["Bi", "4c", 0, 0.5, 0], ["Sb", "4e", 0, 0, 0.2619]], "relaxed_in": "r²SCAN", "before_relaxation": {"source": "a calculated one from the Open Quantum Materials Database", "space_group": "I-42m", "cell": {"a": 6.156, "c": 12.345}, "sites": [["Zr", "2a", 0, 0, 0], ["Zr", "4d", 0, 0.5, 0.25], ["Ni", "8i", 0.2379, 0.2379, 0.1328], ["Bi", "4c", 0, 0.5, 0], ["Sb", "4e", 0, 0, 0.2629]]}}, "values": {"formation_energy_eV_per_atom": -0.596, "energy_above_hull_meV_per_atom": 0, "cohesive_energy_eV_per_atom": 4.72, "band_gap_eV": 0.58, "gap_is_direct": false, "least_direct_gap_eV": 1.16, "density_g_per_cm3": 8.5, "volume_Å3_per_atom": 20.78, "magnetic_order": "none", "formation_energy_with_spin_orbit_eV_per_atom": -0.574, "band_gap_with_spin_orbit_eV": 0.57, "least_direct_gap_with_spin_orbit_eV": 1.13, "dimensions_of_bonding": 3, "is_polar": false, "nearest_neighbours_Å": {"Ni–Sb": 2.59, "Zr–Ni": 2.59, "Ni–Bi": 2.71}, "neighbours": {"Zr1": "4 Ni at 2.63 Å, 4 Bi at 3.06 Å and 2 Sb at 3.20 Å", "Zr2": "4 Ni at 2.59 Å, 2 Bi at 3.05 Å and 4 Sb at 3.06 Å", "Ni": "2 Sb at 2.59 and 2.60 Å, 3 Zr (2 at 2.59 and 1 at 2.63 Å) and 2 Bi at 2.71 Å", "Bi": "4 Ni at 2.71 Å and 4 Zr (2 at 3.05 and 2 at 3.06 Å)", "Sb": "4 Ni (2 at 2.59 and 2 at 2.60 Å) and 5 Zr (4 at 3.06 and 1 at 3.20 Å)"}, "lowest_mixture_of_other_formulas": [{"formula": "Zr3Ni4Bi4", "space_group": "I-42m", "share_of_atoms": 0.5, "formation_energy_eV_per_atom": -0.445, "structure_is_from": "OQMD"}, {"formula": "Zr3Ni4Sb4", "space_group": "I-42m", "share_of_atoms": 0.5, "formation_energy_eV_per_atom": -0.731, "structure_is_from": "OQMD"}], "energy_above_that_mixture_meV_per_atom": -8}, "notes_on_the_results": {"notes": ["With a gap as narrow as this crystal's, r²SCAN can put the wrong valley lowest, as it does in Ge.", "The formation energy is relative to ω-Zr (lower in r²SCAN than its usual form), ferromagnetic fcc Ni, rhombohedral Bi and rhombohedral Sb.", "The relaxed crystal is itself among the listed phases, one from OQMD.", "No moments survive from a start with parallel spins.", "The band gap is indirect, from the zone-boundary point k = (0.5, 0.5, 0) to the zone-boundary point k = (0, 0, 1). The least direct gap lies at a point near k = (0.1, 0.1, 0). Here k is in the reciprocal axes of the conventional cell."]}, "run_times": {"relaxation_and_ground_state": ["The learned potential PET-OMat, first guess at the structure, which DFT may not use (11 atoms): 7 s on 4 vCPUs (Intel Xeon).", "r²SCAN single point, 4 runs (11 atoms): from 12 s (75 k-points) to 22 s (6×6×6 k-mesh) on 4 vCPUs (AMD EPYC), summing to 73 s.", "r²SCAN relaxation (11 atoms, 75 k-points, 5 steps): 22 s on 4 vCPUs (AMD EPYC).", "r²SCAN single point with band energies, 2 runs (11 atoms, 5×5×5 k-mesh): 28 s (bands at 29 k-points) and 40 s (bands at 71 k-points) on 4 vCPUs (AMD EPYC).", "r²SCAN+SOC single point with band energies (11 atoms, 75 k-points, bands at 10 k-points): 21 s on 16 vCPUs (AMD EPYC).", "Together these used 17 vCPU-minutes."]}}